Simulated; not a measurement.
{"subject": "Segregation of Ti in place of Ni to the coincidence interface of NiAl(110) with two sheets of graphene", "series": ["Guests in place of Ni at the coincidence interface of NiAl(110) with two sheets of graphene, in which the guest changes", "Ti in place of Ni at the interfaces of NiAl (CsCl type), in which the other material or the faces that meet changes"], "method": "Plane-wave PAW r²SCAN+rVV10, at a cutoff of 480 eV, with no spin–orbit coupling, zero-point energy or entropy. The periodic cell has 188 sites and one guest for every 1.04 nm² of the interface, 8.6 Å from its images. Its size is fixed, and its second interface, whose atoms are held, is 13.7 Å away across the NiAl. The learned potential PET-MAD proposed forms at the interface from 84 starts. r²SCAN+rVV10 relaxed 7 of those forms, mostly the likeliest to be lowest. The perfect crystal, in a cell of 128 sites, was searched likewise. Throughout, the perfect crystal included, the guest replaces one Ni atom. It may prefer another sort of site, which isn't compared here. A guest beside a vacancy wasn't tried, and a large one may lie lower there. Nor was it tried on the sites of the C or inside that, where it may lie lower. Relaxations ran to 0.015 eV/Å, looser than the program's default, on 5 k-points with a Gaussian smearing of 0.25 eV. Each energy is a single point on 29 k-points, at a smearing of 0.15 eV, with a search for lower electronic states, extrapolated to no smearing. In those the program solves a few k-points and interpolates to the rest, which isn't its default, and the search's trials take a coarser mesh. The other cells' meshes are about as dense. The other methods are such single points on r²SCAN+rVV10's lowest structures, scaled to their own volume of NiAl: rev-vdW-DF2 (390 eV, lengths × 1.0083) and RPBE+D4 (390 eV, lengths × 0.9979). Neighbours are an element's atoms up to 1.25 times as far as its nearest. A segregation energy is a form's energy less that of the guest's lowest form in the perfect crystal, so a negative one means that the interface binds it. Whether the guest would dissolve or precipitate isn't tested.", "known_errors": "In our tests on 6 cases at interfaces, twice the area moved the lowest segregation energy by 0.04 eV on average (8% of the mean size, and at most 0.11 eV), and the change in the work of separation by 0.07 eV on average (8% of the mean size, and at most 0.18 eV). Harder searches on other potentials found a form over 0.05 eV lower, in the bulk or at the interface, in none of 20 random cases, and on the faces in 4 of 20. None of those tests had a compound wire or SiO2. ", "lab_check": "Too few measurements could be compared to pass or fail our segregation energies at interfaces. Against the only one, a loosely measured enthalpy at Al's interface with Al₂O₃, r²SCAN bound the guest too weakly, by 57% of the measured size.", "clean_interface": {"method": "r²SCAN+rVV10", "surface_cells_of_wire_and_partner": [9, 20], "angle_between_their_shortest_lattice_vectors_deg": 30.0, "wire_strain_percent": 0, "partner_principal_strains_percent": [0.8, -1.2], "wire_thickness_A": 13.7, "partner_thickness_A": 7.0, "wire_atoms_in_a_full_layer": 18, "wire_atoms_added_at_the_interface": 0, "wires_outer_layers": [{"atoms": 18, "spacing_from_the_partners_first_layer_A": 3.64}], "pairs_across_the_interface": {"Al-C": {"shortest_A": 3.58}, "Ni-C": {"shortest_A": 3.73}}, "work_of_separation_J_m2": 0.39, "work_of_parting_one_layer_within_the_wire_J_m2": 4.08, "found_by": "learned potentials' searches over translations and the number of the wire's formula units, with the lowest forms relaxed in r²SCAN+rVV10. The orientation and termination were chosen, and the interface was kept sharp."}, "doubts": ["Some of these results are doubtful; see the notes after them."], "in_the_perfect_crystal": [{"form": "in place of Ni", "r²SCAN+rVV10": {"site_without_the_guest": {"neighbours": "8 Al at a mean 2.47 Å and 6 Ni at a mean 2.86 Å", "Voronoi_volume_A3": 11.7}, "guest_to_neighbours_A": {"Al": [2.6, 2.6, 2.6, 2.6, 2.6, 2.6, 2.6, 2.6], "Ni": [2.82, 2.82, 2.83, 2.83, 2.83, 2.83]}, "guest_Voronoi_volume_A3": 12.8, "largest_move_of_the_host_A": 0.12, "guest_Bader_charge_e": 0.85, "guest_Hirshfeld_moment_muB": 0.9}, "rev-vdW-DF2": {"guest_Hirshfeld_moment_muB": 0.0}, "RPBE+D4": {"guest_Hirshfeld_moment_muB": 0.0}}], "at_the_interface": [{"form": "in place of Ni, 0.5 Å from the plane", "such_places_per_nm2": 0.96, "r²SCAN+rVV10": {"site_without_the_guest": {"neighbours": "6 Al at a mean 2.45 Å and 4 Ni at a mean 2.83 Å", "Voronoi_volume_A3": 15.5}, "guest_off_that_site_A": 1.37, "guest_to_neighbours_A": {"C": [2.56, 2.56, 2.56, 2.56, 2.57, 2.57], "Al": [2.8, 2.8, 2.81, 2.81, 3.42, 3.42], "Ni": [3.11, 3.12, 3.88, 3.88]}, "guest_Voronoi_volume_A3": 16.5, "largest_move_of_the_host_A": 0.27, "guest_Bader_charge_e": 1.06, "guest_Hirshfeld_moment_muB": 0.98, "segregation_energy_eV": -1.55}, "rev-vdW-DF2": {"guest_Hirshfeld_moment_muB": 0.0}, "RPBE+D4": {"guest_Hirshfeld_moment_muB": 0.0}}, {"form": "in place of Ni, 0.9 Å from the plane", "such_places_per_nm2": 0.96, "r²SCAN+rVV10": {"site_without_the_guest": {"neighbours": "6 Al at a mean 2.45 Å and 4 Ni at a mean 2.83 Å", "Voronoi_volume_A3": 15.4}, "guest_off_that_site_A": 1.01, "guest_to_neighbours_A": {"C": [2.54, 2.93, 2.94, 2.95], "Al": [2.73, 2.73, 2.73, 2.73, 3.12, 3.12], "Ni": [3.0, 3.0, 3.55, 3.55]}, "guest_Voronoi_volume_A3": 18.0, "largest_move_of_the_host_A": 0.21, "guest_Bader_charge_e": 0.94, "guest_Hirshfeld_moment_muB": 1.0, "segregation_energy_eV": -1.2}}, {"form": "in place of Ni, 0.9 Å from the plane", "such_places_per_nm2": 0.96, "r²SCAN+rVV10": {"site_without_the_guest": {"neighbours": "6 Al at a mean 2.45 Å and 4 Ni at a mean 2.83 Å", "Voronoi_volume_A3": 15.5}, "guest_off_that_site_A": 0.99, "guest_to_neighbours_A": {"C": [2.55, 2.93, 2.94, 3.01], "Al": [2.72, 2.72, 2.73, 2.73, 3.1, 3.1], "Ni": [2.99, 2.99, 3.53, 3.53]}, "guest_Voronoi_volume_A3": 18.0, "largest_move_of_the_host_A": 0.2, "guest_Bader_charge_e": 0.94, "guest_Hirshfeld_moment_muB": 0.99, "segregation_energy_eV": -1.2}}, {"form": "in place of Ni, 3.9 Å from the plane (the tightest site)", "such_places_per_nm2": 1.92, "r²SCAN+rVV10": {"site_without_the_guest": {"neighbours": "8 Al at a mean 2.50 Å and 6 Ni at a mean 2.83 Å", "Voronoi_volume_A3": 11.8}, "guest_off_that_site_A": 0.33, "guest_to_neighbours_A": {"Ni": [2.49, 2.5, 2.84, 2.85, 3.04, 3.05], "Al": [2.63, 2.63, 2.63, 2.63, 2.67, 2.67, 2.75, 2.75]}, "guest_Voronoi_volume_A3": 13.2, "largest_move_of_the_host_A": 0.39, "guest_Bader_charge_e": 1.08, "guest_Hirshfeld_moment_muB": 0.0, "segregation_energy_eV": -0.45}}], "lowest_form": {"segregation_energy_eV": {"r²SCAN+rVV10": -1.55, "rev-vdW-DF2": -1.29, "RPBE+D4": -1.51}, "agreement": "The methods agree on the sign. In r²SCAN+rVV10, rev-vdW-DF2 and RPBE+D4 the interface binds the guest. They span 0.26 eV, or 17% of the largest."}, "cohesion": {"method": "The cell is parted between its two materials by 13 Å of vacuum, with a dipole correction, and relaxed. The change in the work of separation is the guest's energy on the faces less that in its lowest form at the interface (Rice and Wang's measure), so a positive one strengthens it and a negative one embrittles it. This is ideal brittle parting, with no plasticity, and it matters only as far as the guest gathers there. r²SCAN+rVV10 relaxed 3 of the potential's forms on the faces. The two materials stay joined at the cell's second interface.", "lab_check": "This sort missed its lab check, of the sign of a guest's effect on adhesion. With the guest in the lowest form that counted on either face, r²SCAN (in some cases r²SCAN+rVV10) had the right sign in 12 of 13 cases where it lowers a measured adhesion, and in 6 of 11 where it raises one (3 of 11 before we found values on oxides' faces unsound, and stopped counting them). With the guest kept on the wire's face those were 9 of 13 and 9 of 11. Most of the measurements are loose, and a bare face can be far more reactive than a real one.", "with_the_guest_on_the_face_of_the_wire": {"form": "in place of Ni, 0.3 Å beyond the outermost plane of the face of NiAl", "r²SCAN+rVV10": {"site_without_the_guest": {"neighbours": "6 Al at a mean 2.45 Å and 4 Ni at a mean 2.83 Å"}, "guest_off_that_site_A": 0.51, "guest_to_neighbours_A": {"Al": [2.66, 2.66, 2.66, 2.66, 2.78, 2.78], "Ni": [2.85, 2.85, 3.12, 3.12]}, "largest_move_of_the_host_A": 0.17, "guest_Bader_charge_e": 0.87, "guest_Hirshfeld_moment_muB": 1.07, "change_in_work_function_eV": -0.19, "segregation_energy_eV": -1.02}, "rev-vdW-DF2": {"guest_Hirshfeld_moment_muB": 0.31}, "RPBE+D4": {"guest_Hirshfeld_moment_muB": 0.53}, "change_in_work_of_separation_eV_per_guest": {"r²SCAN+rVV10": 0.53, "rev-vdW-DF2": 0.55, "RPBE+D4": 0.39}, "at_this_coverage": {"r²SCAN+rVV10": {"J_m2": 0.08, "percent_of_the_clean_work": 20.9}}, "agreement": "The methods agree on the sign. In r²SCAN+rVV10, rev-vdW-DF2 and RPBE+D4 it raises the work of separation of the interface. They span 0.16 eV, or 29% of the largest."}, "with_the_guest_on_the_face_of_the_other_material": {"form": "1.8 Å beyond the outermost plane of the face of C, with one Ni site left empty on the other face", "r²SCAN+rVV10": {"site_without_the_guest": {"neighbours": "6 Al at a mean 2.45 Å and 4 Ni at a mean 2.83 Å"}, "guest_to_neighbours_A": {"C": [2.35, 2.35, 2.35, 2.35, 2.36, 2.37]}, "largest_move_of_the_host_A": 0.16, "guest_Bader_charge_e": 0.82, "guest_Hirshfeld_moment_muB": 2.63, "change_in_work_function_eV": -0.79, "segregation_energy_eV": 2.53}, "rev-vdW-DF2": {"guest_Hirshfeld_moment_muB": 2.54}, "RPBE+D4": {"guest_Hirshfeld_moment_muB": 2.53}, "change_in_work_of_separation_eV_per_guest": {"r²SCAN+rVV10": 4.08, "rev-vdW-DF2": 4.08, "RPBE+D4": 4.48}, "at_this_coverage": {"r²SCAN+rVV10": {"J_m2": 0.63, "percent_of_the_clean_work": 161.3}}, "agreement": "The methods agree on the sign. In r²SCAN+rVV10, rev-vdW-DF2 and RPBE+D4 it raises the work of this parting, which isn't the easiest. They span 0.40 eV, or 9% of the largest."}}, "structure": {"about": "The lowest form at the interface, relaxed in r²SCAN+rVV10, in Å, from the guest outwards. The interface is normal to z.", "cell": [[8.573, 0.0, 0.0], [0.0, 12.123, 0.0], [-4.121, 0.0, 20.717]], "atoms": "Ti 0.00 0.00 0.00; C 0.71 1.22 2.13; C 0.71 -1.22 2.13; C -0.72 1.22 2.14; C -0.72 -1.22 2.14; C 1.43 0.00 2.13; C -1.44 0.00 2.13; Al -1.45 -2.08 -1.20; Al -1.45 2.08 -1.20; Al 1.45 2.08 -1.20; Al 1.45 -2.08 -1.20; Ni -2.85 0.00 -1.25; Ni 2.86 0.00 -1.25; Al -1.38 0.00 -3.13; Al 1.39 0.00 -3.13; C 2.86 0.00 2.18; C -2.87 0.00 2.18; C 1.43 2.43 2.23; C -1.44 2.43 2.23; C 1.43 -2.44 2.23; C -1.44 -2.44 2.23; Ni 0.01 2.03 -3.30; Ni 0.01 -2.03 -3.30; Ni 0.01 4.06 -1.38; Ni 0.01 -4.06 -1.38; C 0.71 3.64 2.31; C -0.72 3.64 2.31; C 0.71 -3.64 2.31; C -0.72 -3.64 2.31; C 2.85 2.43 2.27; C 3.57 1.21 2.22; C 3.57 -1.22 2.22; C 2.85 -2.43 2.27; C -2.86 2.43 2.27; C -3.58 1.21 2.22; C -3.58 -1.22 2.22; C -2.86 -2.43 2.27; Ni -2.84 -2.01 -3.29; Ni -2.84 2.01 -3.29; Ni 2.85 2.01 -3.28; Ni 2.85 -2.01 -3.29; Al 4.29 -2.04 -1.18; Al 4.29 2.04 -1.18; Ni -2.87 4.06 -1.39; Ni -2.87 -4.06 -1.39; Ni 2.88 4.06 -1.39; Ni 2.88 -4.06 -1.39; Ni 0.01 0.00 -5.20; Al 4.29 0.00 -3.21; Al -1.42 4.05 -3.30; Al -1.42 -4.05 -3.30; Al 1.44 4.05 -3.30; Al 1.44 -4.05 -3.30; C 1.43 4.85 2.37; C -1.43 4.85 2.37; C 1.43 -4.85 2.37; C -1.43 -4.85 2.37; C 3.57 3.64 2.34; C -3.58 3.64 2.34; C 3.57 -3.64 2.34; C -3.58 -3.64 2.34; C -0.05 0.00 5.70; Al -1.42 2.02 -5.30; Al -1.42 -2.02 -5.30; Al 1.43 2.02 -5.30; Al 1.43 -2.02 -5.30; C 1.38 0.00 5.70; C -0.77 1.21 5.70; C -0.77 -1.21 5.70; Ni -2.84 0.00 -5.22; Ni 2.85 0.00 -5.22; C 2.85 4.85 2.37; C -2.86 4.85 2.37; C 2.85 -4.85 2.37; C -2.86 -4.85 2.38; C -0.05 2.42 5.70; C 2.09 1.21 5.70; C 2.09 -1.21 5.70; C -0.05 -2.43 5.70; C -2.19 1.21 5.70; C -2.19 -1.21 5.70; Al -1.42 6.06 -1.21; Al 1.43 6.06 -1.21; C 1.38 2.42 5.70; C 1.38 -2.43 5.70; C -2.91 0.00 5.70; C 0.71 6.06 2.39; C -0.72 6.06 2.39; Ni 0.01 4.05 -5.32; Ni 0.01 -4.05 -5.32; Al 4.29 4.03 -3.31; Al 4.29 -4.03 -3.31; C -0.77 3.64 5.70; C -0.77 -3.64 5.70; C -2.91 2.42 5.70; C -2.91 -2.43 5.70; Ni 0.01 6.06 -3.34; C 2.09 3.64 5.70; C 2.09 -3.64 5.70; Al 4.29 2.01 -5.30; Al 4.29 -2.01 -5.30; C -2.19 3.64 5.70; C -2.19 -3.64 5.70; C -4.34 0.00 5.70; Ni -2.85 -4.04 -5.32; Ni -2.85 4.04 -5.32; Ni 2.86 4.04 -5.32; Ni 2.86 -4.04 -5.32; Al -1.42 0.00 -7.29; C 3.57 6.06 2.39; Al 1.43 0.00 -7.29; C -3.58 6.06 2.39; Ni -2.86 6.06 -3.33; Ni 2.87 6.06 -3.33; C -0.05 4.85 5.70; C -0.05 -4.85 5.70; Al 4.29 6.06 -1.19; C -4.34 2.42 5.70; C -4.34 -2.43 5.70; Ni 0.01 2.02 -7.34; Ni 0.01 -2.02 -7.34; C 1.38 4.85 5.70; C 1.38 -4.85 5.70; C -5.05 1.21 5.70; C -5.05 -1.21 5.70; C -2.91 4.85 5.70; C -2.91 -4.85 5.70; Ni 2.86 2.02 -7.33; Ni 2.86 -2.02 -7.34; Al -1.43 6.06 -5.33; Al 1.44 6.06 -5.33; C -0.77 6.06 5.70; C -5.05 3.64 5.70; C -5.05 -3.64 5.70; Al 4.29 0.00 -7.29; Al -1.43 4.04 -7.34; Al -1.43 -4.04 -7.34; Al 1.44 4.04 -7.34; Al 1.44 -4.04 -7.34; C 2.09 6.06 5.70; C -2.19 6.06 5.70; C -4.34 4.85 5.70; C -4.34 -4.85 5.70; Al 4.29 6.06 -5.33; Al 0.17 0.00 9.25; Ni 0.01 0.00 -9.32; Al 4.29 4.03 -7.34; Al 4.29 -4.04 -7.34; Ni 5.72 -2.02 -7.33; Ni 5.72 2.02 -7.34; Ni 0.01 6.06 -7.35; Al -2.69 0.00 9.25; Al -1.42 2.02 -9.36; Al -1.42 -2.02 -9.36; Al 1.44 2.02 -9.36; Al 1.44 -2.02 -9.36; Ni -1.26 2.02 9.44; Ni -1.26 -2.02 9.44; C -5.05 6.06 5.70; Ni 2.86 0.00 -9.32; Ni 1.60 2.02 9.43; Ni 1.60 -2.02 9.43; Ni 2.87 6.06 -7.36; Al 0.17 4.04 9.26; Al 0.17 -4.04 9.26; Ni 0.01 4.04 -9.35; Ni 0.01 -4.04 -9.35; Al -2.68 4.04 9.26; Al -2.68 -4.04 9.26; Ni -4.11 2.02 9.44; Ni -4.11 -2.02 9.44; Al 4.29 2.02 -9.36; Al 4.29 -2.02 -9.36; Ni 2.86 4.04 -9.35; Ni 2.86 -4.04 -9.35; Al -5.54 0.00 9.26; Ni 5.72 0.00 -9.32; Ni 5.72 6.06 -7.36; Al -1.42 6.06 -9.37; Al 1.43 6.06 -9.37; Ni -1.26 6.06 9.44; Ni 1.60 6.06 9.44; Al -5.54 4.04 9.26; Al -5.54 -4.04 9.26; Ni 5.72 4.04 -9.35; Ni 5.72 -4.04 -9.35; Ni -4.12 6.06 9.44; Al 4.29 6.06 -9.37"}, "notes_on_the_results": {"doubts": ["In RPBE+D4, at the interface, the program questioned a state or an energy (dispersion_reference_change)."]}, "run_times": ["r²SCAN+rVV10 stresses of the perfect crystal, for its lattice, in the DFT code (2 atoms): 11 s on 16 vCPUs (AMD EPYC).", "relaxations with the learned potential PET-MAD, which propose the guest's sites, 3 runs (128 to 188 atoms): 45 to 432 s each on 16 vCPUs (Intel Xeon).", "r²SCAN+rVV10 relaxation, 20 runs (128 to 188 atoms): 196 to 2,937 s each on 8 vCPUs (AMD EPYC, AMD EPYC 9755, Intel Xeon).", "r²SCAN+rVV10 single point, with a search for lower electronic states, in the DFT code, 8 runs (128 to 188 atoms): 189 to 2,902 s each on 16 vCPUs (AMD EPYC, AMD EPYC 9755, Intel Xeon).", "rev-vdW-DF2 stresses of the perfect crystal, for its lattice, in the DFT code (2 atoms): 11 s on 16 vCPUs (AMD EPYC).", "rev-vdW-DF2 single point, with a search for lower electronic states, in the DFT code, 2 runs (128 atoms): 89 to 254 s each on 16 vCPUs (AMD EPYC).", "RPBE+D4 stresses of the perfect crystal, for its lattice, in the DFT code (2 atoms): 8 s on 16 vCPUs (AMD EPYC).", "RPBE+D4 single point, with a search for lower electronic states, in the DFT code, 2 runs (128 atoms): 98 to 315 s each on 16 vCPUs (AMD EPYC).", "r²SCAN+rVV10 relaxation, 3 runs (188 atoms): 25 to 34 s each on one H100.", "r²SCAN+rVV10 single point, with a search for lower electronic states, in the DFT code, 7 runs (188 atoms): 39 to 120 s each on one H100.", "r²SCAN+rVV10 relaxation, 2 runs (188 atoms): 447 to 476 s each on 16 vCPUs (AMD EPYC, Intel Xeon).", "rev-vdW-DF2 single point, with a search for lower electronic states, in the DFT code, 3 runs (188 atoms): 32 to 39 s each on one H100.", "rev-vdW-DF2 single point, with a search for lower electronic states, in the DFT code, 2 runs (188 atoms): 20 to 24 s each on one H200.", "RPBE+D4 single point, with a search for lower electronic states, in the DFT code, 3 runs (188 atoms): 30 to 37 s each on one H100.", "RPBE+D4 single point, with a search for lower electronic states, in the DFT code, 2 runs (188 atoms): 18 to 23 s each on one H200.", "r²SCAN+rVV10 single point, with a search for lower electronic states, in the DFT code (188 atoms): 57 s on one H200."]}